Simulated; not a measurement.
{"formula": "Mg5MnCl12", "space_group": "C2/m", "property": "band gap", "method": {"name": "HSE06, without phonons or spin–orbit coupling", "program": "dft"}, "notes": ["Whether the gap is direct is left open, since the calculated cell is nearly 3 copies of a smaller one, whose bands it folds together.", "Excitations within a partly filled d shell can absorb light far below this gap.", "The remaining notes are on the crystal's structure and ground state.", "r²SCAN+U+rVV10 can choose the wrong magnetic order, or give one to a crystal that really has none."], "caution": "The crystal's structure or ground state is in some doubt; see the notes after the results.", "structure": {"cell": {"a": 6.294, "b": 10.902, "c": 11.847, "beta": 100.19}, "sites": [["Mg", "2a", 0, 0, 0], ["Mg", "4g", 0, 0.3334, 0], ["Mg", "4h", 0, 0.1667, 0.5], ["Mn", "2d", 0, 0.5, 0.5], ["Cl", "4i", 0.2012, 0, 0.6184], ["Cl", "4i", 0.3724, 0, 0.1171], ["Cl", "8j", 0.1278, 0.1666, 0.8831], ["Cl", "8j", 0.2085, 0.3309, 0.6184]], "relaxed_in": "r²SCAN+U+rVV10 (U = 1.7 eV on Mn)", "starting_structure": "a calculated one from the Alexandria database"}, "values": {"band_gap_eV": 5.58, "gap_type": null, "least_direct_gap_eV": null, "sizes_of_the_largest_moments_within_atomic_spheres_μB": {"Mn": 4.5}}, "ground_state": {"method": "r²SCAN+U+rVV10", "program": "dft", "energy_above_hull_meV_per_atom": 1, "band_gap_eV": 4.69, "magnetic_order": "ferromagnetic", "kind_of_order_is_decided_in_this_method": false}, "notes_on_the_results": {"notes": ["The remaining notes are on the crystal's structure and ground state.", "The magnetic order is undecided, since the lowest states are too close to rank with confidence."], "on_the_method": {"known_error": "We have no test on such salts of divalent manganese, and in our tests on ten ionic halides without moments, to which it gave 4 to 6 eV, HSE06 was 1.1 to 2.6 eV narrower than the measured band gap."}}, "run_times": {"this_property": ["HSE06 single point with band energies (18 atoms, 12 k-points, bands at 7 k-points, spin-polarised): 26 s on 16 vCPUs (Intel Xeon)."]}}